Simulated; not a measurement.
{"formula": "Tl4PbTe3", "space_group": "I4/mcm", "property": "relaxed structure and ground state", "method": {"name": "HSEsol", "program": "dft", "in_general": "The crystal is relaxed with density functional theory in a plane-wave PAW code, using HSEsol, a hybrid of PBEsol with a quarter of exact exchange at short range, with spin. DFT starts from a learned potential's guess (PET-MAD or PET-OMat) where that lies near the starting structure, and from the starting structure too where the guess goes far. A few collinear magnetic orders are tried wherever a moment survives, and the relaxation keeps the starting symmetry unless such an order lowers it. All this is at 0 K, for perfectly ordered crystals, without zero-point energy, spin–orbit coupling, a Hubbard U or long-range dispersion forces. Here r²SCAN relaxes each crystal first and searches its magnetic orders. HSEsol then relaxes it again on a coarser k-mesh, and its energy is corrected to the usual mesh by the change that r²SCAN shows between the two. In HSE06, where we tested it, that leaves an error of about 2 meV per atom in an insulator, and up to 20 in a metal. Where both functionals give a crystal no moments and a gap of over 0.15 eV, and r²SCAN shows that the coarser mesh displaces its structure, that is corrected in the same way.", "caveats": ["Spin–orbit coupling, which is left out, may narrow or close this gap. In our tests on 186 insulators with lead, pooled over methods from PBE and r²SCAN to hybrids and G₀W₀, it took 0.3 eV off the gap in the median, and up to 1.4.", "HSEsol keeps HSE06's screening length, which HSE06's authors chose partly by its agreement with 13 solids' measured band gaps, and this crystal may have been among them."]}, "structure": {"cell": {"a": 8.783, "c": 13.052}, "sites": [["Tl", "16l", 0.1461, 0.6461, 0.1598], ["Pb", "4c", 0, 0, 0], ["Te", "4a", 0, 0, 0.25], ["Te", "8h", 0.3362, 0.8362, 0]], "relaxed_in": "HSEsol", "starting_structure": "a measured one from the Crystallography Open Database", "before_relaxation": {"space_group": "I4/mcm", "cell": {"a": 8.849, "c": 13.059}, "sites": [["Tl", "16l", 0.1476, 0.6476, 0.162], ["Pb", "4c", 0, 0, 0], ["Te", "4a", 0, 0, 0.25], ["Te", "8h", 0.336, 0.836, 0]]}}, "values": {"volume_Å3_per_atom": 31.47, "density_g_per_cm3": 9.29, "formation_energy_eV_per_atom": -0.346, "band_gap_eV": 0.19, "least_direct_gap_eV": 0.19, "magnetic_order": "none"}, "measured": ["Measured at an unlisted temperature: a = 8.849 Å and c = 13.059 Å (Inorganic Materials (USSR) 24, 1265, 1988; COD 1539243). The relaxed volume is 1.5% smaller. In the measured cell, the relaxed fractional coordinates put every atom within 0.04 Å of its measured place."], "notes_on_the_results": {"notes": ["Relaxed Tl₄PbTe₃: space group I4/mcm, 16 atoms in the primitive cell, 31.47 Å³ per atom, 9.29 g/cm³", "Neighbours: Tl has 5 Te (1 at 3.15, 2 at 3.43 and 2 at 3.56 Å) and 4 Tl (2 at 3.48, 1 at 3.49 and 1 at 3.63 Å). Pb has 6 Te (2 at 3.26 and 4 at 3.28 Å) [PbTe₆ octahedron]. Te1 has 2 Pb at 3.26 Å and 8 Tl at 3.56 Å. Te2 has 6 Tl (2 at 3.15 and 4 at 3.43 Å) and 2 Pb at 3.28 Å. The shortest Tl–Pb distance is 3.96 Å.", "Formation energy: −0.346 eV per atom, from hcp Tl (space group P6_3/mmc), fcc Pb (space group Fm-3m) and trigonal Te (space group P3_121).", "Magnetism: no moments.", "r²SCAN had relaxed the crystal to 33.39 Å³ per atom.", "Band gap (HSEsol): 0.19 eV, direct, at Γ. Spin–orbit coupling, which is left out, may narrow or close this gap. In our tests on 186 insulators with lead, pooled over methods from PBE and r²SCAN to hybrids and G₀W₀, it took 0.3 eV off the gap in the median, and up to 1.4. On this structure r²SCAN's gap is 0.28 eV, and direct."]}, "run_times": {"this_calculation": ["r²SCAN single point, 8 runs (16 atoms): from 8 s (16 k-points) to 37 s (128 k-points) on 4 vCPUs, summing to 2.6 min.", "r²SCAN relaxation, 3 runs (16 atoms): from 6 s (75 k-points, 2 steps) to 25 s (128 k-points, 6 steps) on 16 vCPUs, summing to 48 s.", "r²SCAN relaxation (16 atoms, 16 k-points, 3 steps): 14 s on 4 vCPUs (Intel Xeon).", "HSEsol relaxation (16 atoms, 16 k-points, 5 steps): 5.5 min on 16 vCPUs (AMD EPYC).", "HSEsol relaxation (16 atoms, 32 k-points, 5 steps): 9.2 min on 32 vCPUs (Intel Xeon).", "HSEsol single point (16 atoms, 16 k-points): 83 s on 16 vCPUs (Intel Xeon).", "r²SCAN single point with band energies (16 atoms, 75 k-points, bands at 34 k-points): 15 s on 16 vCPUs (Intel Xeon).", "r²SCAN single point with band energies (16 atoms, 75 k-points, bands at 3 k-points): 16 s on 4 vCPUs (Intel Xeon).", "HSEsol single point with band energies, 3 runs (16 atoms, 3×3×3 k-mesh, bands at 3 k-points): 2.0 to 2.7 min each on 16 vCPUs, summing to 7.1 min.", "Together these used 9.1 vCPU-hours."]}}